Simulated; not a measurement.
{"formula": "Ba(AsF6)2", "space_group": "Pm-3m", "property": "lattice thermal conductivity", "of": {"temperature_K": 300}, "method": {"name": "harmonic phonons by finite displacements in r²SCAN", "program": "Our DFT code for the forces and phonopy 4.13 for the interpolation, with our own scripts for the force constants and sums", "known_error": "In our tests of r²SCAN, 11 of 136 crystals with a measured structure had an imaginary mode, and in 7 crystals whose lowest mode was at 20i to 73i cm⁻¹, VASP's lay within 9 cm⁻¹ of it."}, "notes": ["The remaining notes are on the crystal's structure and ground state.", "The gap of a halide in r²SCAN is typically 25 to 35% too narrow, by our tests."], "caution": "Some of these results are doubtful; see the notes after them.", "structure": {"cell": {"a": 10.106}, "sites": [["Ba", "1a", 0, 0, 0], ["Ba", "3d", 0.5, 0, 0], ["As", "8g", 0.2492, 0.2492, 0.2492], ["F", "24m", 0.1292, 0.1292, 0.2983], ["F", "24m", 0.3586, 0.3586, 0.1833]], "relaxed_in": "r²SCAN", "starting_structure": "a calculated one from the Materials Project"}, "values": {"conductivity_W_per_m_K": null}, "ground_state": {"method": "r²SCAN", "program": "our DFT code", "energy_above_hull_meV_per_atom": 57, "magnetic_order": "none"}, "notes_on_the_results": {"notes": ["No conductivity was calculated, since the Boltzmann equation needs every phonon to be real.", "There are imaginary modes at 4 of the 4 wavevectors that were calculated. The lowest calculated mode is 82i cm⁻¹ at Γ. It has 100% of its kinetic energy on F. F moves furthest. So the crystal would distort at 0 K, unless zero-point motion prevents it. Heat can make such a structure stable, which harmonic phonons can't show.", "The remaining notes are on the crystal's structure and ground state.", "The crystal lies 57 meV per atom above another structure of this formula, one built by analogy with a form of BaSb₂F₁₂, in space group C2."]}, "run_times": {"this_property": ["Our DFT code, r²SCAN single point (60 atoms, 16 k-points): 66 s on 4 vCPUs (Intel Xeon).", "Our DFT code, r²SCAN single point, 44 runs: from 53 s (60 atoms, 16 k-points) to 3.0 min (120 atoms, 8 k-points) on 16 vCPUs (Intel Xeon), summing to 77 min.", "Our DFT code, r²SCAN DFPT permittivity and Born charges with their ground state (60 atoms, 3×3×3 k-mesh, further k-points of its own for the field's response): 24 s on 16 vCPUs (AMD EPYC 9R45).", "phonopy, phonon spectrum and thermal properties from given force constants (60 atoms): 8 s on 4 vCPUs (AMD EPYC).", "phonopy, phonon density of states from given force constants (60 atoms): 4 s on 4 vCPUs (AMD EPYC).", "Together these used 21 vCPU-hours."]}}